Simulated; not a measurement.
{"formula": "La2Co4GaAl", "space_group": "P-3m1", "property": "optical response and colour of a metal", "method": {"name": "r²SCAN", "program": "dft", "known_error": "In our tests on 21 metals, its reflectance near 633 nm missed the measured one by 4 percentage points in the median, but by 19 to 28 in copper, TiN and AuAl₂, and in an earlier test by 38 in VN."}, "notes": ["The spectrum is that of independent particles, without local fields or spin–orbit coupling. The free electrons' damping isn't calculated, but taken as 0.1 eV. The transitions between bands are smeared by 0.1 eV, and their lifetimes, which would smooth peaks and dips, are left out.", "A reflectance is a flat surface's at normal incidence, and the colour is that of its mirror reflection in daylight. They and ε are means over polarisations. The film is free-standing and has that mean ε, and the sunlight is AM1.5G. The sphere is far smaller than the wavelength, and a value for a range is a mean over photon energy. The dip is the lowest clear local minimum from 390 to 750 nm, and its place is only rough.", "These are the figures of the magnetic order that is given, and can change much with that order. The plasma energy and colour can be far off if the moments are false. r²SCAN misplaces the f levels of La, so the transitions from or to them are unreliable.", "The lowest plasmon is taken as the first energy at which ε₁ rises through zero with an ε₂ under 2, or under 5 if that zero is sharp. The strongest peak of energy loss can lie far higher. Over 8 eV ε₁ often grazes zero, so the plasmon can be many eV wide, and another zero could have counted. Its energy hasn't been tested against measurement.", "The remaining notes are on the crystal's structure and ground state.", "r²SCAN puts the magnetic metals Cr, Fe and Co too low in energy beside many of their compounds, so one that has been made can seem unstable, most of all where that element is among its competing phases.", "r²SCAN can give a metal moments that are too large, or that the real one lacks, and can choose the wrong order."], "structure": {"cell": {"a": 4.202, "c": 10.277}, "sites": [["La", "2d", "1/3", "2/3", 0.2504], ["Co", "2d", "1/3", "2/3", 0.5176], ["Co", "2d", "1/3", "2/3", 0.9837], ["Ga", "1a", 0, 0, 0], ["Al", "1b", 0, 0, 0.5]], "relaxed_in": "r²SCAN", "starting_structure": "a calculated one from the Open Quantum Materials Database"}, "values": {"unscreened_plasma_energy_of_free_electrons_eV": 3.84, "least_unscreened_plasma_energy_over_polarisations_eV": 3.26, "polarisation_of_plasmon_and_onset": "across c", "lowest_plasmon_eV": 12.62, "interband_onset_eV": null, "reflectance_percent": {"450 nm": 45, "550 nm": 53, "633 nm": 61, "650 nm": 61}, "permittivity_at_633_nm": {"ε1": -6.8, "ε2": 17}, "dip_in_reflectance": {"wavelength_nm": 440, "reflectance_percent": 44}, "interband_ε2": {"0.5 eV": 36, "0.75 eV": 38, "1 eV": 34, "1.25 eV": 35, "1.5 eV": 24, "2 eV": 16, "3 eV": 12, "5 eV": 6.3}, "plasmonic_quality_−ε1/ε2_at_633_nm": 0.39, "colour_CIELAB": {"L*": 78, "a*": 3, "b*": 8, "C*": 9}, "sunlight_absorbed_by_an_opaque_piece_percent": 42, "daylight_through_a_10_nm_film_percent": 32, "width_of_hyperbolic_range_eV": 0.0, "absorption_of_a_small_sphere_in_water_um2_per_um3": {"400 to 700 nm": 20, "700 to 1350 nm": 5.1}, "mean_interband_ε2_from_800_to_2500_nm": 34}, "ground_state": {"method": "r²SCAN", "program": "dft", "energy_above_hull_meV_per_atom": 98, "magnetic_order": "ferromagnetic"}, "notes_on_the_results": {"notes": ["The free electrons' plasma energy is 3.84 eV (4.1 across c and 3.3 along c). The plasmon is given for light polarised across c, where the crystal conducts best. That polarisation's ε₁ first rises through zero at 0.84 eV, but with an ε₂ of 36 that is too damped to count as a plasmon. The lowest zero that is sharp, or has little loss, is the plasmon at 12.62 eV.", "Up to 8 eV, the mean ε₂ of the transitions between bands has local peaks of 43 at 0.6 eV and 13 at 3.1 eV. For light polarised across c, the ε₂ of the transitions between bands is already over 1 at 0.3 eV, the lowest energy that is looked at, so no onset is given. A clear window, in which it stays under 1 just above the plasmon, is looked for only where the plasmon lies under 5 eV.", "At 633 nm, depending on the polarisation, it reflects 63% across c and 56% along c, a contrast of 7 points.", "The absorption of a small sphere of it in water has no strong, clear peak between 0.5 and 5 eV, but rises to 71 μm² per μm³ by 5 eV. The sphere's plasmon needs ε₁ near −3.5 and a small ε₂.", "From 4.25 eV to 5.42 eV, ε₁ is negative for one polarisation and positive for another, and that is the widest of several such stretches. But to count as hyperbolic it has to be larger in size than ε₂ in both, and no such range is 0.05 eV wide. Within that stretch it comes nearest at 4.43 eV, where ε is −1.4 + 5.6i across c and 1.5 + 6.0i along c."]}, "run_times": {"this_property": ["r²SCAN single point with independent-particle optics (8 atoms, 576 k-points, 147 bands, k·p interpolation between the k-points, spin-polarised): 1.9 min on 4 vCPUs (AMD EPYC)."]}}